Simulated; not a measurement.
{"formula": "Mg2HgCdSe4", "space_group": "I-42m", "property": "point defect", "of": {"defect": "interstitial H"}, "method": {"name": "HSE06 supercell at one k-point, with the atoms held where r²SCAN+rVV10 left them after a search in PBEsol, and corrected for its size", "program": "VASP 6.6.1, with our DFT code for the band gap and the permittivities, and pydefect 0.10.1 for the correction", "known_error": "Hydrogen's levels were 0.09 eV from measured ones on average in eight semiconductors."}, "notes": ["Charges from +1 to −1 were calculated, in a supercell of 48 atoms whose images lie 11.3 Å apart. There, at one mean-value k-point, away from Γ, VASP relaxed ten defect structures with PBEsol, and then, with r²SCAN+rVV10, the best at each charge that the defect held. A relaxation stops, often at its first step in the second functional, once it is predicted to gain under 4 meV more in the first or 8 meV in the second, and that gain is counted. One that runs out of steps may have up to 50 meV left. The size correction (after Kumagai and Oba) uses a static permittivity of 9.5 to 10.3 by axis.", "Only its likeliest places were calculated, so a lower one may have been missed. Only the nearest neighbours are listed, so longer bonds may be left out.", "The remaining notes are on the crystal's structure and ground state.", "The gap in r²SCAN+rVV10 is typically 20 to 30% too narrow, by our tests.", "With spin–orbit coupling a gap in r²SCAN+rVV10 is usually too narrow, so it needn't be nearer the real one than the gap without."], "caution": "Some of these results are doubtful; see the notes after them.", "values": {"host_band_gap_eV": 1.98, "stable_charges": [1, -1], "further_charges_may_be_stable": true, "transition_levels": [{"charges": "+1/-1", "above_valence_band_eV": 1.87, "below_conduction_band_eV": 0.11}]}, "structure": {"cell": {"a": 6.047, "c": 11.946}, "sites": [["Mg", "4d", 0, 0.5, 0.25], ["Hg", "2a", 0, 0, 0], ["Cd", "2b", 0, 0, 0.5], ["Se", "8i", 0.2481, 0.2481, 0.3686]], "relaxed_in": "r²SCAN+rVV10", "starting_structure": "a calculated one from the Alexandria database"}, "ground_state": {"method": "r²SCAN+rVV10", "program": "our DFT code", "energy_above_hull_meV_per_atom": 26, "magnetic_order": "none"}, "notes_on_the_results": {"notes": ["VASP then ran HSE06 on four of the defect's structures and on the perfect cell, with the atoms held. Those are the states that were stable in r²SCAN or might become so, and the hybrid hasn't tested any other charge. The valence-band top is the perfect cell's highest level, moved by r²SCAN's step from its k-point to the true top, and the gap of 2.0 eV is HSE06's by our DFT code. These values leave out spin–orbit coupling, which narrows the ground state's gap by 0.11 eV.", "As the Fermi level rises through the gap, the defect's charge goes from +1 to −1. (+1/−1) lies 1.87 eV above the valence-band top and 0.11 eV below the conduction-band bottom. It takes more than one electron at once, but there the charge 0 lies 0.09 eV higher by a hydrogen-like estimate, so near that a negative U isn't shown.", "Counting from the valence-band top, the study from r²SCAN+rVV10's energies, in the same gap, has (+1/−1) at 1.72 eV.", "At a charge of +1, it has 1 Se at 1.50 Å, and one Hg atom has moved 0.8 Å away from it. At a charge of −1, it has 2 Mg at 2.01 Å and 1 Cd at 2.12 Å.", "The level (+1/−1) lies so near the conduction-band bottom that the charge −1 may not be stable."]}, "run_times": {"this_property": ["Our DFT code, r²SCAN single point, 2 runs (8 atoms): 9 s (75 k-points) and 14 s (200 k-points) on 4 vCPUs (AMD EPYC).", "Our DFT code, r²SCAN single point with band energies, 2 runs (8 atoms, 75 k-points): 8 s (bands at 3 k-points) and 26 s (bands at 49 k-points) on 4 vCPUs (AMD EPYC).", "Our DFT code, HSE06 single point with band energies (8 atoms, 75 k-points, bands at 1 k-point): 48 s on 16 vCPUs (AMD EPYC).", "Our DFT code, r²SCAN single point with band energies (8 atoms, 5×5×5 k-mesh, bands at 4 k-points): 7 s on 4 vCPUs (Intel Xeon 6975P-C).", "Our DFT code, r²SCAN DFPT Γ-point phonons, permittivity and Born charges with their ground state (8 atoms, 75 k-points, 7×7×7 k-mesh for the density and further k-points of its own for the field's response): 2.9 min on 4 vCPUs (Intel Xeon Platinum 8488C).", "pydefect, finite-size charge corrections, 16 runs: 2 to 3 s each on 4 vCPUs (AMD EPYC), summing to 34 s.", "Its runs, timed or not, include those on the perfect crystal, and the semilocal search for the defect's structures."]}}